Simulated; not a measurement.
{"step": "dmpd* → CH3C(CH2)CHC(CH2)CH2* + H*", "abbreviations": {"dmpd": "2,4-dimethylpentadienyl, C7H11"}, "face": "Ru(10-15)", "about": "Part of a network of reactions for the thermal atomic layer deposition of Ru on itself. The slab was cut from the crystal at rev-vdW-DF2's lattice (a = 2.711, c = 4.276 Å), and is 7.2 Å thick, with its lowest 50% of atoms held. It has narrow (0001) terraces, between steps of both close-packed sorts. In rev-vdW-DF2's tests of this slab with Cl, CO and an adatom, a finer k-mesh than the energies' moved an energy of adsorption by up to 0.01 eV (0.6%), a wider cell (where the site was the same) by 0.01 eV (0.6%), and more held layers by 0.13 eV (7.0%), where the percentages are of those energies' mean size.", "method": "Plane-wave PAW DFT in our DFT code. rev-vdW-DF2 made the structures and vibrations, from starts that learned potentials proposed, and r²SCAN+rVV10, optB88-vdW and RPBE are single points on those structures. optB88-vdW is close kin to rev-vdW-DF2, so their agreement shows little, and RPBE has no dispersion, so it binds large fragments too weakly. A star marks what is adsorbed. Each fragment is alone in its cell on a clean face, where a film that grows is crowded and rough. Energies are electronic, with no zero-point energy unless they say so. The slab is Ru80, with its lowest 40 atoms held, in a cell of 1.35 nm² by 25 Å, with a dipole correction. Its k-mesh is 2×2 shifted for structures and 3×3 for energies, which are extrapolated from a Gaussian smearing of 0.2 eV. Each energy had a search for lower electronic states. rev-vdW-DF2's also tested for a magnet, and the other methods have spin only where it found one. Wavenumbers are with the slab held still, so by the reduced mass the stretch of a bond to one of its atoms is too low, by up to about half where that atom is much the lighter. Reactants and products are each at their lowest found, and apart, from runs that aren't among those timed here. Atoms count as bonded within 1.22 times the sum of their covalent radii plus 0.1 Å, and hollows of different stacking aren't told apart.", "search": "The learned potential PET-MAD began 18 scans and 40 guesses with the bonds half made, and refined the lowest, which it also tried at 24 other places. Another learned potential climbed from 32 copies of the lowest tops. DFT tried 3 of the lowest paths, and a lower one may exist. Moves between sites and conformers are taken to be faster than the step. One calculator jumped between all these structures, which is the likely cause of any warning on its trajectory's energy.", "known_errors": ["Against 15 barriers of small molecules on Ru, Rh, Ir and NiAl, derived from measurements (three are those of functionals that match molecular beams, one of them RPBE), the mean absolute error was 0.41 eV (46% of the mean size) in rev-vdW-DF2, 0.50 (55%) in r²SCAN+rVV10, 0.35 (39%) in optB88-vdW and 0.16 (18%) in RPBE. On average rev-vdW-DF2 put the 7 from the gas 0.56 eV (77%) too low, the 5 splittings on the surface 0.29 eV (31%) too low and the 3 recombinations 0.28 eV (22%) too high. In rev-vdW-DF2, 29 differences between them of over 0.2 eV (0.87 on average) were 58% off, and 86% had the right sign. So rev-vdW-DF2 missed our pass mark (0.2 eV and 25%, with differences under 50% off and 85% right in sign). RPBE met it. Trends between faces are barely tested. No measured case had a halogen, a precursor or a large ligand, or was on Mo or a silicide.", "A random 162 steps were searched again on PET-MAD alone, about three times as hard and from another seed. In rev-vdW-DF2 its top was over 0.1 eV lower (about 14% of a typical barrier) in 24, and that much higher in 11. Only 10 of the lower ones were converged saddles that lead to the products, and those were at most 0.5 eV lower.", "As a test of the program alone, VASP made r²SCAN+rVV10 single points on the same structures for 1099 steps of smaller fragments without spin. Its barriers differed from our DFT code's by a mean 0.004 eV (0.6% of their mean size), and by at most 0.03."], "outcome": "The top is a saddle that was converged on DFT's forces, with a negative curvature along its mode. DFT relaxations from its two sides gave the structures before and after it. Those could stop at 0.05 eV/Å, so either may be a shelf and no true minimum.", "top_above_the_reactants_eV": {"rev-vdW-DF2": 0.77, "r²SCAN+rVV10": 0.78, "optB88-vdW": 0.84, "RPBE": 0.9, "range": "0.13 eV, 16% of their mean size (0.07 eV without RPBE)"}, "reaction_energy_eV": {"rev-vdW-DF2": -0.07, "r²SCAN+rVV10": -0.17, "optB88-vdW": 0.03, "RPBE": 0.08, "range": "0.25 eV, of values near zero (0.20 eV without RPBE)", "signs": "differ, but only by RPBE's"}, "rates": {"about": "By transition-state theory, at kT/h over the highest in free energy of the top and the two sides, with no tunnelling, diffusion or count of equivalent paths. Where two fragments meet, a constant is per site, and is to be multiplied by both coverages. The adsorbate's atoms vibrate harmonically on a rigid slab, with imaginary modes and those under 50 cm⁻¹ raised to that, which understates the entropy of what is loosely bound.", "°C": [200, 300, 400], "forward": {"rev-vdW-DF2_zero_point_change_to_the_top_eV": -0.14, "rev-vdW-DF2_prefactor_over_the_top_at_300_°C_per_s": "5.1e+12", "log10_rate_constant_per_s": {"rev-vdW-DF2": [6.0, 7.2, 8.1], "r²SCAN+rVV10": [5.9, 7.1, 8.0], "optB88-vdW": [5.2, 6.5, 7.5], "RPBE": [4.6, 6.0, 7.1], "range": [1.4, 1.2, 1.0], "range_without_RPBE": [0.8, 0.7, 0.6]}}, "backward": {"rev-vdW-DF2_zero_point_change_to_the_top_eV": 0.0, "rev-vdW-DF2_prefactor_over_the_top_at_300_°C_per_s": "4.3e+12", "log10_rate_constant_per_s": {"rev-vdW-DF2": [3.8, 5.3, 6.5], "r²SCAN+rVV10": [2.6, 4.3, 5.6], "optB88-vdW": [4.0, 5.5, 6.6], "RPBE": [3.9, 5.5, 6.6], "range": [1.4, 1.2, 1.0], "range_without_RPBE": [1.4, 1.2, 1.0]}}}, "in_rev-vdW-DF2": {"apart": {"dmpd*": "C to 1 Ru (×3); C to 2 Ru (×2)", "CH3C(CH2)CHC(CH2)CH2*": "C to 1 Ru (×5); C to 2 Ru", "H*": "H to 2 Ru"}, "along_the_path": {"before": {"eV_against_the_top_on_the_structures_mesh": -0.75, "parting_C15–H17_Å": 1.1, "bonded": "C to 1 Ru (×3); C to 2 Ru (×2)"}, "top": {"eV_against_the_top_on_the_structures_mesh": 0.0, "parting_C15–H17_Å": 1.49, "bonded": "C to 2 Ru; C to 1 Ru (×5); H to 2 Ru"}, "after": {"eV_against_the_top_on_the_structures_mesh": -0.47, "parting_C15–H17_Å": 2.45, "bonded": "C to 1 Ru (×5); C to 2 Ru; H to 2 Ru"}}, "at_the_top": {"bonds_to_the_slab_Å": {"C1–Ru(s)": [2.3, 2.36], "C4–Ru(s)": [2.15], "C9–Ru(s)": [2.33], "C11–Ru(s)": [2.13], "C12–Ru(s)": [2.26], "C15–Ru(s)": [2.3], "H17–Ru(s)": [1.81, 1.98]}, "own_bonds_Å": {"C1–C4": 1.46, "C4–C5": 1.51, "C4–C9": 1.44, "C9–C11": 1.45, "C11–C12": 1.44, "C11–C15": 1.46}, "bader_charge_e": -0.46, "bader_charges_e": {"C1": -0.23, "C4": -0.08, "C5": 0.02, "C9": -0.11, "C11": -0.08, "C12": -0.15, "C15": -0.1}, "work_function_eV": {"clean": 4.87, "with_it": 4.2}, "d_band_centre_of_the_bonded_atoms_when_clean_eV": -1.37, "largest_move_of_a_slab_atom_Å": 0.15, "wavenumbers_cm-1": "683i 55 85 104 149 180 252 285 297 323 352 367 381 423 451 505 572 655 675 720 765 813 874 878 898 914 970 976 999 1012 1042 1056 1185 1278 1310 1328 1350 1375 1384 1405 1414 1433 1448 1457 2822 2916 2976 2999 3011 3024 3030 3038 3093 3124", "structure_Å": "C1 0.00 0.00 1.82; H2 1.03 0.06 2.19; H3 -0.50 -0.96 2.09; C4 -0.84 1.18 2.00; C5 -2.30 0.99 2.31; H6 -2.58 -0.06 2.18; H7 -2.51 1.28 3.36; H8 -2.97 1.56 1.65; C9 -0.11 2.42 2.05; H10 0.96 2.34 2.25; C11 -0.60 3.79 2.09; C12 0.34 4.86 1.94; H13 0.04 5.87 2.25; H14 1.41 4.66 2.07; C15 -1.98 4.17 1.81; H16 -2.25 5.20 2.08; H17 -2.34 4.16 0.37; H18 -2.77 3.45 2.01; Ru(s) -0.23 1.42 -0.05; Ru(s) 0.03 -1.25 -0.11; Ru(s) -0.56 4.18 0.00; Ru(s) -2.85 3.89 -1.53"}}, "run_times": ["a search for a fragment's poses with the learned potential PET-MAD (98 atoms): 1,185 s on 16 vCPUs (Intel Xeon).", "a search for a step's saddles with the learned potential PET-MAD (98 atoms): 675 s on 16 vCPUs (Intel Xeon).", "rev-vdW-DF2 search for a saddle and its ends in our DFT code, with the learned potential PET-MAD choosing the steps (98 atoms): 1,154 s on 16 vCPUs (AMD EPYC).", "rev-vdW-DF2 relaxation of a slab in our DFT code (80 atoms): 45 s on 16 vCPUs (AMD EPYC).", "rev-vdW-DF2 single point on a slab in our DFT code, with a search for lower electronic states, 3 runs (80 to 98 atoms): 31 to 543 s each on 16 vCPUs (AMD EPYC).", "r²SCAN+rVV10 single point on a slab in our DFT code, with a search for lower electronic states, 2 runs (80 to 98 atoms): 170 to 236 s each on 16 vCPUs (AMD EPYC).", "optB88-vdW single point on a slab in our DFT code, with a search for lower electronic states, 2 runs (80 to 98 atoms): 45 to 214 s each on 16 vCPUs (AMD EPYC, Intel Xeon).", "RPBE single point on a slab in our DFT code, with a search for lower electronic states, 2 runs (80 to 98 atoms): 39 to 113 s each on 16 vCPUs (AMD EPYC).", "searches for saddles and their ends with a learned potential, and not DFT (98 atoms): 23 s on one shared H100.", "rev-vdW-DF2 force constants of an adsorbate by finite differences in our DFT code, 3 runs (98 atoms): 843 to 2,966 s each on 16 vCPUs (AMD EPYC, Intel Xeon)."]}